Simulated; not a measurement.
{"formula": "Ca2InBi3", "space_group": "C2/c", "property": "orbital make-up of the electronic states", "method": {"name": "r²SCAN+rVV10, with Löwdin's projections of the states", "program": "our DFT code", "known_error": "In our tests on 61 crystals, our DFT code and VASP agreed within 0.05 eV on a centre and 1 point on a share nine times in ten, but another choice of orbitals often changes a share by 10 to 60% of itself, and typically moves a centre by 0.1 eV, or by 0.3 for an early metal's d and 0.7 for a metal's p."}, "notes": ["Our DFT code projects the states on free atoms' orbitals, made orthogonal by Löwdin's method, and our own script averages over energy, so counts and shares are approximate.", "A shell's centre is the mean energy of the middle 80% of its filled states, over all its element's atoms, and its marks are the means around their 10% and 90% points. Its count includes its share of the bonds, so a formally empty shell has one too.", "Energies are from the Fermi level, and states are counted down to −17 eV. A shell may have gaps between its marks, so its centre is a mean and needn't be a level. Weight in a distant band can pull a mark far out, and the centre too.", "Densities of states are of both spins, and are converged to about 5%, except beside narrow peaks and in dips. Those at the Fermi level are averaged over about 0.1 eV, so beside a steep edge they take in its tail.", "The rest of the states lies in shells that aren't named, such as most elements' outer s, or in no orbital, as between the atoms. Most metals' empty p shells aren't projected on, so their neighbours' counts and shares take in part of that weight.", "The empty d shell of Ca is projected on for the shares, and not for the counts.", "The d shell of Ca is wide enough to take in part of the neighbours' states, so its weight at the Fermi level can be too high.", "These states are calculated without spin–orbit coupling, which would split Bi 6p and In 5p."], "values": {"filled_shells": {"In 5s": {"electrons_per_atom": 1.5, "centre_eV": -4.74, "lower_mark_eV": -7.1, "upper_mark_eV": -1.3}, "In 5p": {"electrons_per_atom": 1.8, "centre_eV": null, "lower_mark_eV": null, "upper_mark_eV": -0.6}, "Bi 6s": {"electrons_per_atom": 1.8, "centre_eV": -10.76, "lower_mark_eV": -11.8, "upper_mark_eV": -7.3}, "Bi 6p": {"electrons_per_atom": 3.8, "centre_eV": -2.26, "lower_mark_eV": -4.5, "upper_mark_eV": -0.6}}, "states_at_the_fermi_level_per_eV_per_atom": 0.43, "mean_states_per_eV_per_atom_in_ranges_from_the_fermi_level": {"−1.5 to 0 eV": 0.57, "−0.3 to 0 eV": 0.41, "0 to 0.3 eV": 0.44, "0 to 1.5 eV": 0.38}, "shares_at_the_fermi_level_percent": {"Bi 6p": 55, "Ca 3d": 18, "In 5p": 16, "In 5s": 5, "Bi 6s": 3, "the rest": 4}, "states_at_the_fermi_level_per_eV_per_atom_of_its_element": {"Ca 3d": 0.23, "In 5s": 0.12, "In 5p": 0.4, "Bi 6s": 0.024, "Bi 6p": 0.48}}, "structure": {"cell": {"a": 17.32, "b": 6.447, "c": 6.54, "beta": 99.84}, "sites": [["Ca", "8f", 0.158, 0.1374, 0.0681], ["In", "4e", 0, 0.4859, 0.25], ["Bi", "4e", 0, 0.9908, 0.25], ["Bi", "8f", 0.1804, 0.3695, 0.5783]], "relaxed_in": "r²SCAN+rVV10", "starting_structure": "a calculated one from the Alexandria database"}, "ground_state": {"method": "r²SCAN+rVV10", "program": "our DFT code", "energy_above_hull_meV_per_atom": 116, "magnetic_order": "none"}, "notes_on_the_results": {"notes": ["Part of In 5p lies far down, among the s bands, which pull its lower mark down to −10.2 eV, and can pull its centre too, which comes out at −3.27 eV, so neither is given as a value.", "Within 1.5 eV of the Fermi level the density of states, per eV and atom and averaged over about 0.1 eV, is highest (0.71) at −1.45 eV. Within 1.5 eV of the Fermi level it is lowest (0.27) at +0.90 eV."]}, "run_times": {"this_property": ["Our DFT code, r²SCAN+rVV10 single point with density of states, 2 runs (12 atoms, 6×6×6 k-mesh, 1,210-point k-mesh for the density of states): 85 s to 1.8 min each on 16 vCPUs (Intel Xeon).", "Of these, the runs added for the analysis of the shells (methods run: r²SCAN+rVV10) used 23 vCPU-minutes.", "Of these, the runs added for the analysis of the Fermi level (methods run: r²SCAN+rVV10) used 29 vCPU-minutes.", "A calculation may also rest on runs that weren't added for it."]}}